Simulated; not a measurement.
{"formula": "C4H16I4N2O2Sn", "space_group": "P2_1/c", "property": "Bader charges", "method": {"name": "r²SCAN+rVV10, with Bader's analysis of the density", "program": "our DFT code", "known_error": "In our tests on over 100 crystals, our DFT code's and VASP's mean charges of an element differed by 0.01 e in the median, and by about 0.3 e at most, in perchlorates, where our DFT code's match a calculation with all the electrons."}, "notes": ["Sites are numbered by element in the order of the structure's list, and are given only where an element's atoms differ by 0.05 e or more.", "A Bader charge is not an oxidation state: in a salt it's usually smaller, and in an alloy it also counts how the atoms share the space.", "Our own script averages the atoms' charges, and gives any maximum of the density on a bond between two like atoms of a non-metal or metalloid to those atoms.", "The values leave out spin–orbit coupling.", "The remaining notes are on the crystal's structure and ground state.", "The gap in r²SCAN+rVV10 is typically 20 to 30% too narrow, by our tests.", "With spin–orbit coupling a gap in r²SCAN+rVV10 is usually too narrow, so it needn't be nearer the real one than the gap without."], "caution": "The crystal's structure or ground state is in some doubt; see the notes after the results.", "values": {"mean_charges_e": {"N": -1.12, "H": 0.28, "Sn": 0.97, "C": 0.39, "O": -1.17, "I": -0.61}, "charges_of_unlike_sites_e": {"H1": 0.46, "H2": 0.08, "H3": 0.46, "H4": 0.04, "H5": 0.51, "H6": 0.04, "H7": 0.07, "H8": 0.58, "C1": 0.28, "C2": 0.5}, "mean_basin_volumes_Å3": {"N": 12.8, "H": 4.7, "Sn": 25.0, "C": 7.7, "O": 16.3, "I": 49.6}}, "structure": {"cell": {"a": 9.998, "b": 8.929, "c": 8.852, "beta": 100.85}, "sites": [["N", "4e", 0.2789, 0.0722, 0.4712], ["H", "4e", 0.206, 0.0017, 0.4119], ["H", "4e", 0.2393, 0.0504, 0.6956], ["H", "4e", 0.2412, 0.1797, 0.4655], ["H", "4e", 0.2618, 0.704, 0.0968], ["H", "4e", 0.362, 0.0746, 0.4177], ["H", "4e", 0.3862, 0.6706, 0.2642], ["H", "4e", 0.4106, 0.0927, 0.6833], ["H", "4e", 0.4611, 0.7243, 0.5417], ["Sn", "2a", 0, 0, 0], ["C", "4e", 0.3219, 0.0253, 0.635], ["C", "4e", 0.3532, 0.6393, 0.1433], ["O", "4e", 0.4569, 0.6681, 0.0561], ["I", "4e", 0.0249, 0.715, 0.7907], ["I", "4e", 0.3169, 0.0436, 0.0695]], "relaxed_in": "r²SCAN+rVV10", "starting_structure": "a measured one from the Crystallography Open Database"}, "ground_state": {"method": "r²SCAN+rVV10", "program": "our DFT code", "energy_above_hull_meV_per_atom": 85, "magnetic_order": "none"}, "notes_on_the_results": {"notes": ["The remaining notes are on the crystal's structure and ground state.", "The ground state's band edges weren't searched for again with spin–orbit coupling, so its gap with that may be too wide."]}, "run_times": {"this_property": ["Our DFT code, r²SCAN+rVV10 single point with Bader charges (58 atoms, 54 k-points): 48 s on 16 vCPUs (AMD EPYC)."]}}